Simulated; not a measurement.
{"formula": "Y3Sc2Mg", "space_group": "P4/mmm", "property": "optical response and colour of a metal", "method": {"name": "r²SCAN", "program": "dft", "known_error": "In our tests on 21 metals, its reflectance near 633 nm missed the measured one by 4 percentage points in the median, but by 19 to 28 in copper, TiN and AuAl₂, and in an earlier test by 38 in VN."}, "notes": ["The spectrum is that of independent particles, without local fields or spin–orbit coupling. The free electrons' damping isn't calculated, but taken as 0.1 eV. The transitions between bands are smeared by 0.1 eV, and their lifetimes, which would smooth peaks and dips, are left out.", "A reflectance is a flat surface's at normal incidence, and the colour is that of its mirror reflection in daylight. They and ε are means over polarisations. The film is free-standing and has that mean ε, and the sunlight is AM1.5G. The sphere is far smaller than the wavelength, and a value for a range is a mean over photon energy. The dip is the lowest clear local minimum from 390 to 750 nm, and its place is only rough.", "These are the figures of the magnetic order that is given, and can change much with that order. The plasma energy and colour can be far off if the moments are false.", "The lowest plasmon is taken as the first energy at which ε₁ rises through zero with an ε₂ under 2, or under 5 if that zero is sharp. The strongest peak of energy loss can lie far higher. Over 8 eV ε₁ often grazes zero, so the plasmon can be many eV wide, and another zero could have counted. Its energy hasn't been tested against measurement.", "The remaining notes are on the crystal's structure and ground state.", "r²SCAN can give a metal moments that are too large, or that the real one lacks, and can choose the wrong order."], "caution": "The crystal's structure or ground state is in some doubt; see the notes after the results.", "structure": {"cell": {"a": 3.662, "c": 12.854}, "sites": [["Y", "1a", 0, 0, 0], ["Y", "2g", 0, 0, 0.3357], ["Sc", "2h", 0.5, 0.5, 0.1706], ["Mg", "1d", 0.5, 0.5, 0.5]], "relaxed_in": "r²SCAN", "starting_structure": "a calculated one from the Alexandria database"}, "values": {"unscreened_plasma_energy_of_free_electrons_eV": 2.27, "least_unscreened_plasma_energy_over_polarisations_eV": 1.67, "polarisation_of_plasmon_and_onset": "across c", "lowest_plasmon_eV": 12.11, "interband_onset_eV": null, "reflectance_percent": {"450 nm": 52, "550 nm": 50, "633 nm": 46, "650 nm": 47}, "permittivity_at_633_nm": {"ε1": 0.93, "ε2": 13}, "dip_in_reflectance": {"wavelength_nm": 630, "reflectance_percent": 46}, "interband_ε2": {"0.5 eV": 53, "0.75 eV": 40, "1 eV": 34, "1.25 eV": 26, "1.5 eV": 19, "2 eV": 14, "3 eV": 9.2, "5 eV": 5.3}, "colour_CIELAB": {"L*": 76, "a*": -3, "b*": -2, "C*": 4}, "sunlight_absorbed_by_an_opaque_piece_percent": 45, "daylight_through_a_10_nm_film_percent": 29, "width_of_hyperbolic_range_eV": 0.0, "absorption_of_a_small_sphere_in_water_um2_per_um3": {"400 to 700 nm": 21, "700 to 1350 nm": 7.0}, "mean_interband_ε2_from_800_to_2500_nm": 33}, "ground_state": {"method": "r²SCAN", "program": "dft", "energy_above_hull_meV_per_atom": 54, "magnetic_order": "ferrimagnetic", "kind_of_order_is_decided_in_this_method": false}, "notes_on_the_results": {"notes": ["The free electrons' plasma energy is 2.27 eV (2.5 across c and 1.7 along c). The plasmon is given for light polarised across c, where the crystal conducts best. That polarisation's ε₁ first rises through zero at 0.67 eV, but with an ε₂ of 42 that is too damped to count as a plasmon. The lowest zero that is sharp, or has little loss, is the plasmon at 12.11 eV.", "Up to 8 eV, the mean ε₂ of the transitions between bands has a local peak of 3.9 at 6.6 eV. For light polarised across c, the ε₂ of the transitions between bands is already over 1 at 0.3 eV, the lowest energy that is looked at, so no onset is given. A clear window, in which it stays under 1 just above the plasmon, is looked for only where the plasmon lies under 5 eV.", "At 633 nm, by axis, ε is −0.62 + 13i across c and 4.0 + 14i along c. Depending on the polarisation, it reflects 48% across c and 43% along c, a contrast of 5 points.", "The absorption of a small sphere of it in water has no strong, clear peak between 0.5 and 5 eV, but rises to 91 μm² per μm³ by 5 eV. The sphere's plasmon needs ε₁ near −3.5 and a small ε₂.", "From 0.3 eV, the lowest energy that is looked at, to 0.94 eV, ε₁ is negative for one polarisation and positive for another, and that is the widest of several such stretches. But to count as hyperbolic it has to be larger in size than ε₂ in both, and no such range is 0.05 eV wide. Within that stretch it comes nearest at 0.36 eV, where ε is −25 + 82i across c and 28 + 69i along c.", "The remaining notes are on the crystal's structure and ground state.", "The magnetic order is undecided, since the lowest states are too close to rank with confidence."]}, "run_times": {"this_property": ["r²SCAN single point with independent-particle optics (6 atoms, 512 k-points, 128-point k-mesh for the optics, 107 bands, k·p interpolation between the k-points, spin-polarised): 2.1 min on 4 vCPUs (AMD EPYC)."]}}